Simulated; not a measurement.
{"formula": "Ca4Fe9O17", "space_group": "P1", "property": "effective masses", "method": {"name": "r²SCAN+U without spin–orbit coupling or phonons, as the bare bands' conductivity masses, averaged over each edge's carriers at 300 K", "program": "The DFT code and BoltzTraP2 26.3.1"}, "notes": ["A carrier's mass is the harmonic mean over directions.", "The distance to the next band is the least at one k-point, among the states within 0.1 eV of the edge.", "The moments are held in their order, which a real crystal may have lost at 300 K. Another order, even of nearly the same energy, can halve or double a heavy mass.", "Values are capped at 50 mₑ. A heavier mass is only rough, and the interpolation's noise can make it far too light.", "These masses can depend strongly on the U, and with the same U two codes differed by a quarter in one of our tests. Real carriers in such a crystal may hop as small polarons, which are left out.", "The remaining notes are on the crystal's structure and ground state.", "In our tests on oxides, the gap in r²SCAN with a U missed measured ones by 0.5 eV on average, and was about as often too wide as too narrow.", "r²SCAN+U can choose the wrong magnetic order, or give one to a crystal that really has none.", "With a U, an order of the d orbitals can distort a crystal far more than it really does."], "caution": "Some of these results are doubtful; see the notes after them.", "structure": {"cell": {"a": 6.036, "b": 6.038, "c": 11.392, "alpha": 82.4, "beta": 89.9, "gamma": 60.07}, "sites": [["Ca", "1a", 0, 0, 0], ["Ca", "1a", 0.0794, 0.8406, 0.4937], ["Ca", "1a", 0.3329, 0.331, 0.0071], ["Ca", "1a", 0.7455, 0.5092, 0.4846], ["Fe", "1a", 0.0385, 0.2578, 0.2459], ["Fe", "1a", 0.2862, 0.9203, 0.7462], ["Fe", "1a", 0.2927, 0.4219, 0.7382], ["Fe", "1a", 0.3723, 0.5841, 0.2467], ["Fe", "1a", 0.4103, 0.179, 0.4743], ["Fe", "1a", 0.6654, 0.6634, 0.0179], ["Fe", "1a", 0.7038, 0.9209, 0.2451], ["Fe", "1a", 0.791, 0.92, 0.7468], ["Fe", "1a", 0.7944, 0.4182, 0.7546], ["O", "1a", 0.0118, 0.9491, 0.2449], ["O", "1a", 0.1153, 0.186, 0.4231], ["O", "1a", 0.1334, 0.7206, 0.8405], ["O", "1a", 0.1475, 0.2138, 0.8414], ["O", "1a", 0.3681, 0.2342, 0.2232], ["O", "1a", 0.3803, 0.6508, 0.0716], ["O", "1a", 0.3917, 0.4931, 0.4217], ["O", "1a", 0.4425, 0.1172, 0.6479], ["O", "1a", 0.4417, 0.6257, 0.6518], ["O", "1a", 0.6364, 0.2287, 0.841], ["O", "1a", 0.6376, 0.7239, 0.8447], ["O", "1a", 0.6866, 0.9316, 0.069], ["O", "1a", 0.7005, 0.9065, 0.4246], ["O", "1a", 0.7276, 0.5809, 0.2706], ["O", "1a", 0.9342, 0.1198, 0.6529], ["O", "1a", 0.9456, 0.6111, 0.6527], ["O", "1a", 0.9621, 0.3521, 0.0687]], "relaxed_in": "r²SCAN+U (U = 2.5 eV on Fe)", "starting_structure": "a calculated one from the Materials Project"}, "values": {"electron_mass_mₑ": 3.7, "electron_masses_by_direction_mₑ": {"along a": 1.2, "at 8° from the normal to the ac plane": "over 50", "normal to the ab plane": "over 50"}, "electron_density_of_states_mass_mₑ": 5.7, "effective_density_of_conduction_states_at_300_K_per_cm3": 3.5e+20, "distance_to_the_next_conduction_band_of_its_spin_eV": 0.06, "hole_mass_mₑ": 3.1, "hole_masses_by_direction_mₑ": {"along a": 1.0, "at 9° from the normal to the ac plane": "over 50", "normal to the ab plane": "over 50"}, "hole_density_of_states_mass_mₑ": 5.8, "effective_density_of_valence_states_at_300_K_per_cm3": 3.5e+20, "distance_to_the_next_valence_band_of_its_spin_eV": 1.04}, "ground_state": {"method": "r²SCAN+U", "program": "dft", "energy_above_hull_meV_per_atom": 13, "magnetic_order": "antiferromagnetic", "kind_of_order_is_decided_in_this_method": false}, "notes_on_the_results": {"notes": ["Electrons: 1.25 mₑ along a, 130 at 8° from the normal to the ac plane and 3800 normal to the ab plane, with a harmonic mean of 3.73. Their density-of-states mass, with all bands and valleys, is 5.75 mₑ. At the edge's own wavevector, the next band of its spin lies 0.14 eV higher. Among the states within 0.1 eV of the edge, that vertical distance falls to about 0.06 eV.", "Holes: 1.02 mₑ along a, 720 at 9° from the normal to the ac plane and 29000 normal to the ab plane, with a harmonic mean of 3.06. Their density-of-states mass, with all bands and valleys, is 5.78 mₑ. At the edge's own wavevector, the next band of its spin lies 1.15 eV lower. Among the states within 0.1 eV of the edge, that vertical distance falls to about 1.04 eV.", "The gap of these bands, 0.34 eV, is well under HSE06's, 0.67, but HSE06 can overstate the gaps of such compounds, so either may be the nearer.", "The real crystal may be a metal, without these band edges.", "The magnetic cell is twice as large as the crystal's primitive cell. That folds the bands, so the next band can be the same one, brought from another wavevector.", "The remaining notes are on the crystal's structure and ground state.", "The crystal's relaxation began in space group C2 with 30 atoms in the primitive cell, and didn't keep that symmetry.", "The magnetic order is undecided, since the lowest states are too close to rank with confidence."], "on_the_method": {"known_error": "We have no test on magnets or on bands as narrow as its electrons' and holes', whose masses depend strongly on the functional and the U, and whose real carriers often hop as small polarons."}}, "run_times": {"this_property": ["r²SCAN+U single point with band energies, 7 runs (60 atoms, 54 k-points, spin-polarised): from 4.1 min (bands at 38 k-points) to 15 min (bands at 262 k-points) on 16 vCPUs (AMD EPYC), summing to 71 min.", "BoltzTraP2, band interpolation and Boltzmann transport (60 atoms, 16 bands, 548 irreducible k-points): 8 s on 4 vCPUs (AMD EPYC).", "Together these used 19 vCPU-hours."]}}